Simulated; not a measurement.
{"formula": "Gd2Re2C3", "space_group": "C2/m", "property": "electric field gradients and quadrupole couplings", "method": {"name": "r²SCAN", "program": "dft", "known_error": "In our tests on 74 crystals, none a known magnet or with a U, 83 quadrupole couplings lay typically 10% from the measured ones, but small ones can be far off, and in four salts with nearly degenerate d orbitals Fe's Mössbauer splittings were mostly 1.6 to 3 times too large."}, "notes": ["The gradients are for atoms at rest. Vzz is the tensor's principal value of largest size. A coupling is the size of eQVzz/h, for the isotope's tabulated quadrupole moment Q (Stone, IAEA, INDC(NDS)-0833, 2021). A site's number counts its element's sites in the structure's order. The gradients are calculated with harder PAW data than usual, which can change the gradients at elements other than Re by about a tenth.", "Spin–orbit coupling is left out, which can move the gradients at and beside Gd and Re. In our tests it moved some heavy elements' by next to nothing, and Bi's in Bi₂Se₃ by over half.", "The gradient at Gd is less sure than the known error says: in our tests on three metals, Gd's was 0.4 to 1.6 times the measured one.", "The gradients are those of the magnetic state, whose order, uneven filling of the orbitals or slight distortion can give a site a gradient or an asymmetry that the structure's symmetry forbids. Where it makes a site's atoms differ, the largest is given. An NQR line leaves out the hyperfine field of that order, which would split it.", "The remaining notes are on the crystal's structure and ground state.", "r²SCAN can choose the wrong magnetic order in a metal."], "caution": "Some of these results are doubtful; see the notes after them.", "values": {"sites": {"Gd": {"Vzz_1e21_V_per_m2": -10.8, "asymmetry": 0.22, "isotope": "155Gd", "quadrupole_coupling_size_MHz": 331, "highest_NQR_line_MHz": 167}, "Re": {"Vzz_1e21_V_per_m2": -38.3, "asymmetry": 0.24, "Vzz_axis": "towards a neighbouring C", "isotope": "187Re", "quadrupole_coupling_size_MHz": 1795, "highest_NQR_line_MHz": 532}, "C1": {"Vzz_1e21_V_per_m2": -3.09, "asymmetry": 0.24}, "C2": {"Vzz_1e21_V_per_m2": -0.98, "asymmetry": 0.29}}}, "structure": {"cell": {"a": 11.878, "b": 3.31, "c": 5.734, "beta": 115.34}, "sites": [["Gd", "4i", 0.3924, 0, 0.1885], ["Re", "4i", 0.1579, 0, 0.3204], ["C", "2a", 0, 0, 0], ["C", "4i", 0.2498, 0, 0.7308]], "relaxed_in": "r²SCAN", "starting_structure": "a guess, made by putting other elements into another crystal's structure, and relaxing or resizing it with learned potentials"}, "ground_state": {"method": "r²SCAN", "program": "dft", "energy_above_hull_meV_per_atom": 0, "magnetic_order": "antiferromagnetic"}, "notes_on_the_results": {"notes": ["By Löwdin's projections, Re's d orbitals hold 5.72 electrons, and dxy + dx²−y² − (dxz + dyz)/2 − dz² is +0.08, with z along the axis of Vzz. These counts move charge from anions to cations, so they compare only between sites with like neighbours, and to about 0.03 electron. A positive imbalance makes Vzz more positive, but uneven p orbitals, which aren't counted, often outweigh it.", "At Gd, C1 and C2, a coarser mesh of k-points may change the gradient by up to a quarter, or by 0.04 × 10²¹ V/m² where it is small."]}, "run_times": {"this_property": ["r²SCAN single point with electric field gradients, 2 runs (14 atoms, spin-polarised, 800 eV cutoff): 1.9 min (540 k-points) and 3.4 min (960 k-points) on 16 vCPUs (AMD EPYC).", "r²SCAN single point (14 atoms, 512 k-points, spin-polarised): 50 s on 16 vCPUs (AMD EPYC).", "Together these used 98 vCPU-minutes."]}}